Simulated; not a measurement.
{"formula": "Cs8At3Br4", "space_group": "C2/m", "property": "electric field gradients and quadrupole couplings", "method": {"name": "r²SCAN+rVV10", "program": "dft", "known_error": "In our tests on 74 crystals, none a known magnet or with a U, 83 quadrupole couplings lay typically 10% from the measured ones, but small ones can be far off, and in four salts with nearly degenerate d orbitals Fe's Mössbauer splittings were mostly 1.6 to 3 times too large."}, "notes": ["The gradients are for atoms at rest. Vzz is the tensor's principal value of largest size. A coupling is the size of eQVzz/h, for the isotope's tabulated quadrupole moment Q (Stone, IAEA, INDC(NDS)-0833, 2021). A site's number counts its element's sites in the structure's order.", "Spin–orbit coupling is left out, which can move the gradients at and beside At. In our tests it moved some heavy elements' by next to nothing, and Bi's in Bi₂Se₃ by over half.", "We haven't compared a gradient at At1 and At2 with measurement, so the known error doesn't cover it.", "The gradients are those of the magnetic state, whose order, uneven filling of the orbitals or slight distortion can give a site a gradient or an asymmetry that the structure's symmetry forbids. Where it makes a site's atoms differ, the largest is given. An NQR line leaves out the hyperfine field of that order, which would split it.", "The remaining notes are on the crystal's structure and ground state.", "Nearly all the compounds of At from which the hull is built are copies of like elements' compounds, so a missing competing phase is likelier than usual.", "Spin–orbit coupling, left out unless a result names it, is strong in At. In our r²SCAN tests it raised four astatides' formation energies by 0.2 eV per At atom, lowered KAtF₄'s by as much, and narrowed the astatides' gaps by up to 0.9 eV.", "r²SCAN+rVV10 can give a metal moments that are too large, or that the real one lacks, and can choose the wrong order."], "caution": "Some of these results are doubtful; see the notes after them.", "values": {"sites": {"Cs1": {"Vzz_1e21_V_per_m2": 1.36, "asymmetry": 0.92, "isotope": "133Cs", "quadrupole_coupling_size_MHz": 0.112, "highest_NQR_line_MHz": 0.022}, "Cs2": {"Vzz_1e21_V_per_m2": 2.79, "asymmetry": 0.83, "isotope": "133Cs", "quadrupole_coupling_size_MHz": 0.232, "highest_NQR_line_MHz": 0.046}, "Cs3": {"Vzz_1e21_V_per_m2": 3.1, "asymmetry": 0.36, "isotope": "133Cs", "quadrupole_coupling_size_MHz": 0.257, "highest_NQR_line_MHz": 0.054}, "Cs4": {"Vzz_1e21_V_per_m2": 2.46, "asymmetry": 0.45, "isotope": "133Cs", "quadrupole_coupling_size_MHz": 0.204, "highest_NQR_line_MHz": 0.043}, "At1": {"Vzz_1e21_V_per_m2": 1.79, "asymmetry": 0.13}, "At2": {"Vzz_1e21_V_per_m2": 2.52, "asymmetry": 0.98}, "Br1": {"Vzz_1e21_V_per_m2": 0.55, "asymmetry": 0.65, "Vzz_axis": "at 49° to its shortest bond (to Cs)", "isotope": "79Br", "quadrupole_coupling_size_MHz": 4.07, "highest_NQR_line_MHz": 2.17}, "Br2": {"Vzz_1e21_V_per_m2": -0.66, "asymmetry": 0.92, "Vzz_axis": "at 42° to its shortest bond (to Cs)", "isotope": "79Br", "quadrupole_coupling_size_MHz": 4.96, "highest_NQR_line_MHz": 2.81}, "Br3": {"Vzz_1e21_V_per_m2": 0.89, "asymmetry": 0.87, "Vzz_axis": "at 44° to its shortest bond (to Cs)", "isotope": "79Br", "quadrupole_coupling_size_MHz": 6.64, "highest_NQR_line_MHz": 3.72}}}, "structure": {"cell": {"a": 15.092, "b": 15.068, "c": 10.643, "beta": 134.97}, "sites": [["Cs", "4g", 0, 0.2582, 0], ["Cs", "4h", 0, 0.2549, 0.5], ["Cs", "4i", 0.2654, 0, 0.5173], ["Cs", "4i", 0.2616, 0, 0.0081], ["At", "2a", 0, 0, 0], ["At", "4f", 0.25, 0.25, 0.5], ["Br", "2b", 0, 0.5, 0], ["Br", "2d", 0, 0.5, 0.5], ["Br", "4e", 0.25, 0.25, 0]], "relaxed_in": "r²SCAN+rVV10", "starting_structure": "a guess, made by putting other elements into another crystal's structure, with its cell estimated from like compounds, by learned potentials and a fit to DFT's volumes"}, "ground_state": {"method": "r²SCAN+rVV10", "program": "dft", "energy_above_hull_meV_per_atom": 72, "magnetic_order": "ferromagnetic", "kind_of_order_is_decided_in_this_method": false}, "notes_on_the_results": {"notes": ["By Löwdin's projections, Br1's p orbital along the axis of Vzz holds 1.82 electrons, and the two across it 1.82 each on average; Br2's p orbital along the axis of Vzz holds 1.83 electrons, and the two across it 1.83 each on average; Br3's p orbital along the axis of Vzz holds 1.83 electrons, and the two across it 1.84 each on average. These counts move charge from anions to cations, so they compare only between sites with like neighbours, and to about 0.03 electron. In our tests an imbalance of under 0.2 electron followed the gradient poorly.", "At Cs1, Cs2, Cs3, Cs4, At1 and At2, a coarser mesh of k-points may change the gradient by up to a quarter, or by 0.04 × 10²¹ V/m² where it is small.", "Where the asymmetry is near 1, Vzz's sign and axis say little.", "The remaining notes are on the crystal's structure and ground state.", "The magnetic order is undecided, since a rougher run with opposed spins, which are slight within the atomic spheres, ended near or below parallel spins and wasn't followed up.", "The ground state's bands, in r²SCAN+rVV10, touch or overlap only slightly, and that functional can close a real gap."]}, "run_times": {"this_property": ["r²SCAN+rVV10 single point with electric field gradients, 2 runs (15 atoms, spin-polarised): 2.1 min (5×5×5 k-mesh) and 3.7 min (6×6×6 k-mesh) on 16 vCPUs (Intel Xeon).", "r²SCAN+rVV10 single point (15 atoms, 5×5×5 k-mesh, spin-polarised): 2.9 min on 16 vCPUs (Intel Xeon).", "Together these used 2.3 vCPU-hours."]}}